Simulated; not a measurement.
{"formula": "CoNi", "space_group": "R-3m", "property": "Bader charges", "method": {"name": "r²SCAN, with Bader's analysis of the density", "program": "our DFT code", "known_error": "In our tests on over 100 crystals, our DFT code's and VASP's mean charges of an element differed by 0.01 e in the median, and by about 0.3 e at most, in perchlorates, where our DFT code's match a calculation with all the electrons."}, "notes": ["A Bader charge is not an oxidation state: in a salt it's usually smaller, and in an alloy it also counts how the atoms share the space.", "Our own script averages the atoms' charges, and gives any maximum of the density on a bond between two like atoms of a non-metal or metalloid to those atoms.", "Electrons between the atoms, as in an electride, count as an atom's unless the density has a maximum there.", "The remaining notes are on the crystal's structure and ground state.", "r²SCAN puts the magnetic metals Cr, Fe and Co too low in energy beside many of their compounds, so one that has been made can seem unstable, most of all where that element is among its competing phases.", "r²SCAN can give a metal moments that are too large, or that the real one lacks, and can choose the wrong order."], "values": {"mean_charges_e": {"Co": 0.05, "Ni": -0.05}, "mean_basin_volumes_Å3": {"Co": 10.5, "Ni": 10.7}}, "structure": {"cell": {"a": 2.463, "c": 24.215}, "sites": [["Co", "6c", 0, 0, 0.1254], ["Ni", "6c", 0, 0, 0.3752]], "relaxed_in": "r²SCAN", "starting_structure": "a calculated one from the Alexandria database"}, "ground_state": {"method": "r²SCAN", "program": "our DFT code", "energy_above_hull_meV_per_atom": 35, "magnetic_order": "ferromagnetic"}, "notes_on_the_results": {"notes": ["The remaining notes are on the crystal's structure and ground state.", "The crystal lies 35 meV per atom above another structure of this formula, one from our own calculations in space group Pmma."]}, "run_times": {"this_property": ["Our DFT code, r²SCAN single point with Bader charges (4 atoms, 6,272 k-points, spin-polarised): 43 s on 16 vCPUs (AMD EPYC)."]}}